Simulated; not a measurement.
{"title": "HF replacing OH on (*O)₃Si(OH), with NH₃ as the proton's relay, on amorphous SiO₂ with 1.4 free OH per nm², at site 1", "sort": "exchange of an end group", "process": "chemical etching, by neutral molecules or atoms in a vacuum, with no ions, light or solvent", "equation": "(*O)₃Si(OH) + HF(g) + NH₃(g) → (*O)₃SiF + H₂O(g) + NH₃(g)", "notation": "A star marks an atom that is bound to the rest of the solid, a dot a dangling bond, and (g) one molecule or atom in the gas.", "surface": "amorphous SiO₂ with 1.4 free OH per nm². The values are those of this slab's site 1 alone, and a glass's other sites can differ widely, even with the same formula.", "molecules": ["HF, hydrogen fluoride", "NH₃, ammonia"], "series": [{"series": "A molecule breaks one of a surface atom's bonds (the etchant: HF; the surface: amorphous SiO₂ with 1.4 free OH per nm²; the site: 1; the bond: to OH; the atom's end groups: (OH); the atom's bonds to the solid: 3)", "what_changes": "the proton's relay", "here": "NH₃"}, {"series": "A molecule breaks one of a surface atom's bonds (the etchant: HF; the proton's relay: NH₃; the atom's end groups: (OH); the atom's bonds to the solid: 3; the kind of bond: an end group's)", "what_changes": "the surface and its site", "here": "amorphous SiO₂ with 1.4 free OH per nm²; site 1; (*O)₃Si(OH); bond to OH"}], "method": {"slab": "The slab was cut from a glass that the learned potential PET-MAD-S 1.6 quenched from the melt, and that r²SCAN+rVV10 relaxed to zero stress. Its lower part is held, and the cut bonds there are capped with H or OH. That potential chose which silanols to condense, and annealed the top, and r²SCAN+rVV10 then chose among several forms. For this record DFT relaxed all but the 34 held atoms of the slab's 95 (Si₂₉H₈O₅₈), in a periodic cell of 12.05 by 12.04 Å at 91° (1.45 nm²) that is 27.5 Å high. The cell's sides and the held atoms' places were set beforehand, with our DFT code, another plane-wave PAW code.", "dft": "Plane-wave PAW DFT in VASP 6.6.1, with a cutoff of 500 eV, the Γ point alone, Gaussian smearing of 0.01 eV and a dipole correction. Each gas is one molecule in a box, at the same cutoff. The PAW datasets are VASP's F_GW_new, H_GW, N_GW_new, O_GW_new and Si, whose projectors are applied in real space on slabs. Structures were converged on r²SCAN+rVV10's own forces, to 0.03 eV/Å unless a doubt says otherwise, by our optimiser, in which a learned potential only chooses the next point. Each energy is then a single point from a fresh start, with its total moment held at a whole number. Where a closed shell on a slab had orbitals that polarise easily, or a narrow gap, a start with opposed moments was tried too, and a triplet if that won, if the gap was narrow or, in r²SCAN+rVV10, if one atom had filled and empty levels close together. A molecule with a small gap was tried at other total moments. Other methods began from r²SCAN+rVV10's moments, and on a slab kept an open shell's total. The lowest state is given, and that search can miss a lower one. The values in HSE06-D3(BJ), rev-vdW-DF2 and RPBE are such single points on r²SCAN+rVV10's structures, and not those methods' own minima or saddles. RPBE has no dispersion term, so can put a state that dispersion binds, as it does a large adsorbed molecule, far too high. Short launches in RPBE start each run, seed its spins, and print the charges of r²SCAN+rVV10's orbitals, which they then hold still. Their energies and forces, of which VASP can warn, aren't used. HSE06's exact exchange is on VASP's coarser grid (PRECFOCK = Fast), which by an estimate puts about 1% of such cases off by 0.02 to 0.05 eV, or over 10% of a small value.", "search": "Paths were searched with the potential PET-MAD (PET-MAD-S 1.6, learned from r²SCAN without spin), with D3(BJ) added. From 1 choice of reacting atoms it relaxed 179 poses with the bonds half made, tried to climb from 28 of them to saddles, and drove the bonds from 16 other starts, and found 29 paths, repeats included. 5 of the lowest paths were then tried in DFT. The record gives one that runs downhill from the gas if there is one, and otherwise the lowest, preferring those without side reactions. Each saddle has a negative curvature in DFT, and was followed down on both sides. A lower path, or another reaction altogether, may exist. Any barrier between the gas and the path's start wasn't searched for in DFT. Beside those counts, a second search from 36 new starts, with another learned potential, offered DFT two further paths. The lowest product was also sought by a second search, from new starts. Adsorbed forms were then sought again, by 236 relaxations on PET-MAD, this time also keeping those in which a proton passes to a base. DFT relaxed none of the new forms.", "clusters": "A value “on a cluster” is the slab's in HSE06-D3(BJ), plus the named method's less HSE06-D3(BJ)'s on H8FNO4Si, which is cut from each structure around the reacting atoms, with H on its 3 cut bonds. A gas is its own cluster. Those runs are PySCF's, all-electron and scalar-relativistic (X2C), with density fitting and no counterpoise correction. The functionals are in x2c-TZVPPall with added diffuse functions, and the VV10 and rVV10 terms are evaluated on densities that were converged without them. CCSD(T) is on restricted Hartree–Fock orbitals in x2c-TZVPPall, with a frozen core, and without the empty natural orbitals that MP2 and HSE06 hardly fill. MP2 adds those orbitals and the step to x2c-QZVPPall with diffuse functions, without extrapolating. Whatever the cluster leaves out, such as most of a molecule's binding by dispersion, stays the hybrid's. As a test of the cut, the change from r²SCAN+rVV10 to HSE06-D3(BJ) in the barrier differs by 0.03 eV between cluster and slab, or 4% of that value. In six steps of deposition, ωB97M-V's values on a cluster lay a mean 0.07 eV (6%) from its values on the whole slab in our DFT code, mostly binding more, and 0.19 eV (25%) for one adsorption.", "zero_point_terms": "They are harmonic, from the vibrations of 12 atoms at and around the reacting bonds, with all the others held. DFT's are from central differences of 0.03 Å, which soften the turning of an X–H, so that a free H₂'s or HF's reads up to about 200i cm⁻¹. "}, "known_errors": ["Where 17 saddles from the same search were set against experiments, mostly for small molecules on silicon and metals, r²SCAN+rVV10's energy from the gas was off by 0.38 eV on average (70% of their mean size), and too low in 16. Against seven measured activation energies of eliminations from silanes, halodisilanes and germanes in the gas, r²SCAN+rVV10 with zero-point terms was off by 0.18 eV on average (8%), and missed our mark on the changes between like reactions (0.28 eV off, or about 100% of their mean size). On those molecules ωB97M-V (7%) and CCSD(T) (5%) met our marks. The highest step of one atom's removal didn't predict the measured activation energies of eight whole etches of Si and SiO₂, and missed our mark. Three of those, all by halogens or their atoms, had a stage for which no path to a stable product was found, and the other five were off by 0.8 eV on average (about 80%). These checks, and any counts of repeated searches, are from calculations in our DFT code, another code. The quickest 26 of 28 steps that were searched afresh in both codes had the same sort of outcome, though in one a search found only a part of the path. Their r²SCAN+rVV10 barriers and other energies differed by a mean 0.018 eV (under 2%), and by at most 0.05 eV but for two reaction energies (0.13 and 0.28 eV), whose searches probably found different products. The other 2 weren't compared.", "In a random 44 steps with a whole barrier, a harder search from another seed moved that by a mean 0.04 eV (3%), and lowered no highest saddle by over 0.05 eV, but in two it found only a barrier 0.3 or 0.5 eV (5 or 48%) higher. Of eight with a partial or stray path, it lowered one by 1.05 eV (75% of those barriers' mean). Of 11 with no barrier, it gave a saddle in one. ", "Energies are electronic ones, extrapolated to no smearing, with no zero-point, thermal or entropy terms and no spin–orbit coupling. They hold for this slab and coverage, and the slab's size wasn't varied for this case.", "A lower adsorbed form may still lie nearby. "], "doubts": ["This is one patch of 1.5 nm² of one glass, whose sites differ from each other and from other patches'. It has strained small rings, and hollows about 5 Å deep. Its two silanols are a vicinal pair, with no hydrogen bond. One top Si is strongly flattened, and may be unusually reactive.", "Some of these results are doubtful; see the notes after them."], "reacting_bonds": {"mechanism_searched": "The reacting Si atom gains F, and the O atom from which it parts gains H. The proton goes by way of NH₃, which takes it and gives up one of its own.", "site_and_mechanism": "by a relay", "bonds_to_form": ["Si79–F96", "N98–H97", "O94–H99"], "bonds_to_break": ["F96–H97", "N98–H99", "Si79–O94"]}, "outcome": "Two saddles were found on the path. The step's largest rise is from the adsorbed complex to the products apart.", "values": [{"quantity": "barrier", "definition": "The energy of saddle 2 less that of the adsorbed complex. It's the path's largest rise from a minimum to a later saddle. The path itself starts 0.22 eV above the latter, and no barrier between those two was calculated.", "eV": {"r²SCAN+rVV10": 0.65, "CCSD(T) on a cluster": 0.66, "HSE06-D3(BJ)": 0.76, "rev-vdW-DF2": 0.69, "RPBE": 0.73, "ωB97M-V on a cluster": 0.64}, "agreement": "The slab's 3 methods with dispersion span 0.11 eV, or 17% of r²SCAN+rVV10's value.", "zero_point_term_to_add_eV": {"r²SCAN+rVV10": 0.0}}, {"quantity": "saddle's energy from the gas", "definition": "The energy of saddle 2 less that of the reactants apart. It's negative where the saddle lies below the gas's level.", "eV": {"r²SCAN+rVV10": -0.86, "CCSD(T) on a cluster": -0.62, "HSE06-D3(BJ)": -0.67, "rev-vdW-DF2": -0.76, "RPBE": -0.05, "ωB97M-V on a cluster": -0.7}, "agreement": "The slab's 3 methods with dispersion agree on the sign, and span 0.19 eV, or 22% of r²SCAN+rVV10's value. RPBE, without dispersion, has the same sign as r²SCAN+rVV10.", "zero_point_term_to_add_eV": {"r²SCAN+rVV10": 0.18}}, {"quantity": "reverse barrier", "definition": "The energy of saddle 1 less that of intermediate 1. It's the largest such rise on the way back from the path's end.", "eV": {"r²SCAN+rVV10": 0.51, "CCSD(T) on a cluster": 0.45, "HSE06-D3(BJ)": 0.44, "rev-vdW-DF2": 0.46, "RPBE": 0.15, "ωB97M-V on a cluster": 0.46}, "agreement": "The slab's 3 methods with dispersion span 0.07 eV, or 14% of r²SCAN+rVV10's value.", "zero_point_term_to_add_eV": {"r²SCAN+rVV10": -0.13}}, {"quantity": "largest rise", "definition": "Each method's own largest rise from one state to a later one, between the reactants and the products, among the states that it calculated. In r²SCAN+rVV10 it's from the adsorbed complex to the products apart.", "eV": {"r²SCAN+rVV10": 1.12, "CCSD(T) on a cluster": 0.89, "HSE06-D3(BJ)": 1.07, "rev-vdW-DF2": 1.08, "RPBE": 0.73, "ωB97M-V on a cluster": 0.97}, "agreement": "The slab's 3 methods with dispersion span 0.05 eV, or 4% of r²SCAN+rVV10's value.", "zero_point_term_to_add_eV": {"r²SCAN+rVV10": -0.15}}, {"quantity": "adsorption energy", "definition": "The energy of the adsorbed complex less that of the reactants apart. It's negative where the gas binds, before it reacts. Only places near the reacting sites were searched.", "eV": {"r²SCAN+rVV10": -1.51, "CCSD(T) on a cluster": -1.28, "HSE06-D3(BJ)": -1.43, "rev-vdW-DF2": -1.45, "RPBE": -0.78, "ωB97M-V on a cluster": -1.34}, "agreement": "The slab's 3 methods with dispersion agree on the sign, and span 0.08 eV, or 5% of r²SCAN+rVV10's value. RPBE, without dispersion, has the same sign as r²SCAN+rVV10.", "zero_point_term_to_add_eV": {"r²SCAN+rVV10": 0.17}}, {"quantity": "reaction energy", "definition": "The energy of the products apart less that of the reactants apart. It's negative where the step releases energy. The surface after was relaxed from this path's end, and may not be in its lowest form.", "eV": {"r²SCAN+rVV10": -0.4, "CCSD(T) on a cluster": -0.39, "HSE06-D3(BJ)": -0.36, "rev-vdW-DF2": -0.36, "RPBE": -0.43, "ωB97M-V on a cluster": -0.38}, "agreement": "The slab's 3 methods with dispersion agree on the sign, and span 0.04 eV, or 10% of r²SCAN+rVV10's value. RPBE, without dispersion, has the same sign as r²SCAN+rVV10.", "zero_point_term_to_add_eV": {"r²SCAN+rVV10": 0.02}}, {"quantity": "reaction energy before anything leaves"}, {"quantity": "desorption energy of what leaves"}], "rate_constants": {"about": "log₁₀ of rates in s⁻¹ over one saddle at one site, by harmonic transition-state theory. Each takes its method's energies, and r²SCAN+rVV10's quantum vibrations of the atoms that the zero-point terms cover, with those under 50 cm⁻¹ raised to that. The spread is that of the methods with dispersion. It isn't the whole error, since tunnelling, other paths, anharmonic motion and the other atoms' entropy are left out. None is given where a barrier is too low for the theory, or from a molecule that the method binds by under 3kT. They haven't been checked against measurements, and aren't rates of growth or etching.", "tables": [{"of": "From the adsorbed complex over saddle 2. The molecule can desorb instead, so this doesn't rank gases by how readily they react. The products lie above this saddle, so the whole step can be far slower.", "rates": [{"celsius": 25, "log10_per_second": {"r²SCAN+rVV10": 1.8, "CCSD(T) on a cluster": 1.6, "HSE06-D3(BJ)": 0.0, "rev-vdW-DF2": 1.2, "RPBE": 0.5, "ωB97M-V on a cluster": 2.0}, "spread_in_decades": 2.0}, {"celsius": 250, "log10_per_second": {"r²SCAN+rVV10": 6.8, "CCSD(T) on a cluster": 6.7, "HSE06-D3(BJ)": 5.8, "rev-vdW-DF2": 6.5, "RPBE": 6.1, "ωB97M-V on a cluster": 7.0}, "spread_in_decades": 1.2}, {"celsius": 600, "log10_per_second": {"r²SCAN+rVV10": 9.6, "CCSD(T) on a cluster": 9.5, "HSE06-D3(BJ)": 9.0, "rev-vdW-DF2": 9.4, "RPBE": 9.1, "ωB97M-V on a cluster": 9.7}, "spread_in_decades": 0.7}]}, {"of": "Backwards from intermediate 1 over saddle 1. The molecule can desorb instead, so this doesn't rank gases by how readily they react.", "rates": [{"celsius": 25, "log10_per_second": {"r²SCAN+rVV10": 7.8, "CCSD(T) on a cluster": 8.7, "HSE06-D3(BJ)": 8.9, "rev-vdW-DF2": 8.6, "RPBE": null, "ωB97M-V on a cluster": 8.6}, "spread_in_decades": 1.1}, {"celsius": 250, "log10_per_second": {"r²SCAN+rVV10": 11.0, "CCSD(T) on a cluster": 11.6, "HSE06-D3(BJ)": 11.7, "rev-vdW-DF2": 11.5, "RPBE": null, "ωB97M-V on a cluster": 11.5}, "spread_in_decades": 0.7}]}]}, "notes": ["Where two minima follow each other on the path, the saddle between them wasn't located. They can differ in conformation or in bonding.", "A separate search over sites and conformers found no product of this equation alone that lies more than 0.05 eV below this path's."], "states": {"about": "All of these are r²SCAN+rVV10's, unless a key names another method. An atom's number is its place in the cell, and a bonded neighbour is any atom within about 1.3 times the sum of the covalent radii, which at a saddle can be a mere contact. Energies count from the surface before the step, with any arriving gas far away. An imaginary wavenumber is from DFT's curvature along a direction that the optimiser's model gave, so its size is roughly a lower limit. Stiff vibrations are the harmonic ones above 1300 cm⁻¹, of the atoms around the reacting bonds alone. A slab's gap and edges are those of the whole thin slab at its k-points, surface states and underside included, so they aren't the material's own. Where a molecule has no bound empty level, its LUMO is a state of its box. The dipole is the whole cell's, and is positive where its positive end is on top. Bader's charges are from VASP's smooth valence density, in basins that critic2 found, and in tests lay up to 0.23 e from those of our DFT code (about 6% of Si's, and 10% of H's). ", "in_order": [{"state": "the surface before the step", "is": "a minimum", "lengths_Å": {"Si79–O94": 1.62}, "stiff_vibrations_per_cm": [3847], "bonded_neighbours_Å": {"Si79": "O94 1.62, O70 1.63, O68 1.65, O80 1.66", "O94": "H95 0.96, Si79 1.62"}, "bader_charges_e": {"Si79": 3.23, "O94": -1.46}, "gap_eV": {"r²SCAN+rVV10": 5.78, "HSE06-D3(BJ)": 6.89}, "band_edges_from_the_vacuum_eV": {"r²SCAN+rVV10": {"highest_filled": -8.0, "lowest_empty": -2.22}, "HSE06-D3(BJ)": {"highest_filled": -8.95, "lowest_empty": -2.05}}, "dipole_e_Å": -0.42}, {"state": "the first arriving gas", "is": "a molecule of HF", "lengths_Å": {"F96–H97": 0.92}, "stiff_vibrations_per_cm": [4055], "bonded_neighbours_Å": {"F96": "H97 0.92", "H97": "F96 0.92"}, "bader_charges_e": {"F96": -0.77, "H97": 0.77}, "homo_lumo_gap_eV": {"r²SCAN+rVV10": 9.72, "HSE06-D3(BJ)": 10.73}}, {"state": "the second arriving gas", "is": "a molecule of NH₃", "lengths_Å": {"N98–H99": 1.01}, "stiff_vibrations_per_cm": [1663, 1665, 3449, 3570, 3574], "bonded_neighbours_Å": {"N98": "H100 1.01, H99 1.01, H101 1.01", "H99": "N98 1.01"}, "bader_charges_e": {"N98": -1.23, "H99": 0.41}, "homo_lumo_gap_eV": {"r²SCAN+rVV10": 6.21, "HSE06-D3(BJ)": 6.75}}, {"state": "the adsorbed complex", "is": "a minimum off the path, the lowest that was found with the gas whole, which may lie at another site", "energy_eV": -1.51, "lengths_Å": {"N98–H97": 1.41, "F96–H97": 1.05, "N98–H99": 1.02, "F96–H95": 1.66, "H101–O91": 2.13}, "bonded_neighbours_Å": {"O91": "H92 0.96, Si72 1.63", "H95": "O94 0.99", "F96": "H97 1.05", "H97": "F96 1.05", "N98": "H99 1.02, H100 1.02, H101 1.02", "H99": "N98 1.02", "H101": "N98 1.02"}, "bader_charges_e": {"O91": -1.46, "H95": 0.72, "F96": -0.81, "H97": 0.69, "N98": -1.32, "H99": 0.46, "H101": 0.52, "sum over the atoms from the gas": 0.01}, "gap_eV": {"r²SCAN+rVV10": 5.63, "HSE06-D3(BJ)": 6.76}, "dipole_e_Å": -0.7}, {"state": "the path's start", "is": "a minimum", "energy_eV": -1.29, "lengths_Å": {"Si79–F96": 4.49, "N98–H97": 1.45, "O94–H99": 2.09, "F96–H97": 1.03, "N98–H99": 1.02, "Si79–O94": 1.64}}, {"state": "saddle 1", "is": "a saddle", "energy_eV": -0.91, "lengths_Å": {"Si79–F96": 2.5, "N98–H97": 1.49, "O94–H99": 2.33, "F96–H97": 1.02, "N98–H99": 1.02, "Si79–O94": 1.64}, "angles_deg": {"H97–F96–Si79": 99, "O94–Si79–F96": 79, "F96–H97–N98": 171, "H99–N98–H97": 101, "N98–H99–O94": 124, "Si79–O94–H99": 112}, "stiff_vibrations_per_cm": [1647, 1661, 2353, 3435, 3545, 3576, 3824], "bonded_neighbours_Å": {"Si79": "O70 1.63, O94 1.64, O80 1.67, O68 1.68", "O94": "H95 0.96, Si79 1.64", "F96": "H97 1.02", "H97": "F96 1.02", "N98": "H100 1.01, H101 1.02, H99 1.02", "H99": "N98 1.02"}, "bader_charges_e": {"Si79": 3.24, "O94": -1.44, "F96": -0.81, "H97": 0.71, "N98": -1.28, "H99": 0.47}, "gap_eV": {"r²SCAN+rVV10": 5.82, "HSE06-D3(BJ)": 6.93}, "dipole_e_Å": -0.15}, {"state": "intermediate 1", "is": "a minimum", "energy_eV": -1.42, "lengths_Å": {"Si79–F96": 1.67, "N98–H97": 1.02, "O94–H99": 1.58, "F96–H97": 2.11, "N98–H99": 1.08, "Si79–O94": 1.71}, "bonded_neighbours_Å": {"Si79": "F96 1.67, O70 1.71, O94 1.71, O80 1.72, O68 1.77", "O94": "H95 0.96, Si79 1.71", "F96": "Si79 1.67", "H97": "N98 1.02", "N98": "H100 1.02, H97 1.02, H101 1.03, H99 1.08", "H99": "N98 1.08"}, "bader_charges_e": {"Si79": 3.27, "O94": -1.43, "F96": -0.85, "H97": 0.55, "N98": -1.33, "H99": 0.59}, "gap_eV": {"r²SCAN+rVV10": 5.31, "HSE06-D3(BJ)": 6.37}, "dipole_e_Å": 0.01}, {"state": "intermediate 2", "is": "a minimum", "energy_eV": -1.41, "lengths_Å": {"Si79–F96": 1.68, "N98–H97": 1.02, "O94–H99": 1.57, "F96–H97": 2.13, "N98–H99": 1.08, "Si79–O94": 1.71}}, {"state": "saddle 2", "is": "a saddle", "energy_eV": -0.86, "lengths_Å": {"Si79–F96": 1.6, "N98–H97": 1.01, "O94–H99": 1.01, "F96–H97": 2.86, "N98–H99": 1.68, "Si79–O94": 2.22}, "angles_deg": {"H97–F96–Si79": 109, "O94–Si79–F96": 73, "F96–H97–N98": 89, "H99–N98–H97": 105, "N98–H99–O94": 173, "Si79–O94–H99": 109}, "stiff_vibrations_per_cm": [1638, 1652, 1678, 2874, 3448, 3571, 3580, 3786], "bonded_neighbours_Å": {"Si79": "F96 1.60, O70 1.64, O68 1.66, O80 1.72, O94 2.22", "O94": "H95 0.96, H99 1.01, Si79 2.22", "F96": "Si79 1.60", "H97": "N98 1.01", "N98": "H100 1.01, H101 1.01, H97 1.01", "H99": "O94 1.01"}, "bader_charges_e": {"Si79": 3.25, "O94": -1.33, "F96": -0.84, "H97": 0.44, "N98": -1.23, "H99": 0.68}, "gap_eV": {"r²SCAN+rVV10": 5.41, "HSE06-D3(BJ)": 6.42}, "dipole_e_Å": -0.11}, {"state": "the path's end", "is": "a minimum", "lengths_Å": {"Si79–F96": 1.58, "N98–H97": 1.01, "O94–H99": 0.98, "F96–H97": 2.89, "N98–H99": 1.87, "Si79–O94": 2.87}, "stiff_vibrations_per_cm": [1649, 1652, 1687, 3361, 3448, 3572, 3577, 3776], "bonded_neighbours_Å": {"Si79": "F96 1.58, O70 1.63, O68 1.64, O80 1.67", "O94": "H95 0.96, H99 0.98", "F96": "Si79 1.58", "H97": "N98 1.01", "N98": "H101 1.01, H100 1.01, H97 1.01", "H99": "O94 0.98"}, "bader_charges_e": {"Si79": 3.25, "O94": -1.35, "F96": -0.84, "H97": 0.43, "N98": -1.22, "H99": 0.67}, "gap_eV": {"r²SCAN+rVV10": 4.71, "HSE06-D3(BJ)": 5.84}, "dipole_e_Å": -0.12}, {"state": "the surface after the step", "is": "a minimum", "lengths_Å": {"Si79–F96": 1.58}, "bonded_neighbours_Å": {"Si79": "F96 1.58, O70 1.62, O68 1.64, O80 1.66", "F96": "Si79 1.58"}, "bader_charges_e": {"Si79": 3.25, "F96": -0.84}, "gap_eV": {"r²SCAN+rVV10": 5.77, "HSE06-D3(BJ)": 6.88}, "band_edges_from_the_vacuum_eV": {"r²SCAN+rVV10": {"highest_filled": -8.06, "lowest_empty": -2.29}, "HSE06-D3(BJ)": {"highest_filled": -9.01, "lowest_empty": -2.13}}, "dipole_e_Å": -0.5}, {"state": "the first leaving gas", "is": "a molecule of H₂O", "lengths_Å": {"O94–H99": 0.96}, "stiff_vibrations_per_cm": [1630, 3778, 3882], "bonded_neighbours_Å": {"O94": "H95 0.96, H99 0.96", "H99": "O94 0.96"}, "bader_charges_e": {"O94": -1.22, "H99": 0.61}, "homo_lumo_gap_eV": {"r²SCAN+rVV10": 7.2, "HSE06-D3(BJ)": 7.95}}, {"state": "the second leaving gas", "is": "a molecule of NH₃", "lengths_Å": {"N98–H97": 1.01}, "stiff_vibrations_per_cm": [1665, 1665, 3452, 3573, 3577], "bonded_neighbours_Å": {"H97": "N98 1.01", "N98": "H100 1.01, H97 1.01, H101 1.01"}, "bader_charges_e": {"H97": 0.41, "N98": -1.23}, "homo_lumo_gap_eV": {"r²SCAN+rVV10": 6.21, "HSE06-D3(BJ)": 6.75}}]}, "structures": {"about": "Positions in Å of the reacting groups and the atoms that hold them, with the vacuum along +z. The minima and saddles are r²SCAN+rVV10's. The slab is periodic in its plane, so two bonded atoms may be printed a cell apart.", "the path's start": "O68 11.77 6.09 13.37; O70 9.83 6.08 15.11; Si79 11.41 6.34 14.95; O80 12.16 7.78 15.37; O94 12.08 5.21 15.93; H95 12.97 5.37 16.23; F96 8.12 5.90 17.97; H97 8.82 5.14 17.87; N98 9.81 4.09 17.72; H99 10.65 4.44 17.25; H100 10.10 3.69 18.60; H101 9.45 3.34 17.14", "saddle 1": "O68 11.76 6.14 13.37; O70 9.82 6.08 15.04; Si79 11.43 6.32 15.00; O80 12.19 7.75 15.38; O94 12.12 5.04 15.76; H95 12.90 4.67 15.34; F96 10.77 6.74 17.38; H97 10.40 5.82 17.61; N98 9.96 4.41 17.76; H99 10.64 3.93 17.17; H100 10.03 4.02 18.70; H101 9.04 4.21 17.40", "saddle 2": "O68 11.83 6.06 13.48; O70 9.76 6.23 15.15; Si79 11.40 6.27 15.07; O80 12.10 7.82 15.31; O94 11.38 4.06 14.97; H95 10.96 3.53 14.28; F96 11.97 5.74 16.47; H97 9.98 4.10 17.70; N98 10.48 3.28 17.37; H99 11.07 3.69 15.86; H100 11.18 3.05 18.07; H101 9.81 2.51 17.31", "the path's end": "O68 11.80 6.08 13.48; O70 9.80 6.24 15.17; Si79 11.41 6.44 15.03; O80 12.09 7.93 15.33; O94 11.32 3.57 14.93; H95 10.88 2.81 14.54; F96 12.10 5.61 16.17; H97 9.96 4.42 17.71; N98 10.37 3.50 17.61; H99 11.08 3.51 15.89; H100 10.99 3.38 18.40; H101 9.62 2.83 17.71"}, "notes_on_the_results": {"doubts": ["Another proposed path, which might be lower, came to nothing in DFT. A fragment took another site first."]}, "run_times": ["search for the step's paths with the learned potential PET-MAD and D3(BJ) (101 atoms): 6,991 s on 16 vCPUs (AMD EPYC).", "starts for a second search with the learned potential PET-MAD and D3(BJ) (101 atoms): 394 s on 8 vCPUs (AMD EPYC).", "searches for saddles and their ends with a learned potential, and not DFT (101 atoms): 425 s on one shared H100.", "single points on a second search's paths with the learned potential PET-MAD and D3(BJ) (101 atoms): 133 s on 4 vCPUs (Intel Xeon).", "search for the lowest product with the learned potential PET-MAD and D3(BJ), 2 runs (97 to 101 atoms): 268 to 273 s each on 16 vCPUs (AMD EPYC).", "first guesses at the step's saddles with the learned potential PET-MAD and D3(BJ) (97 atoms): 284 s on 16 vCPUs (AMD EPYC).", "relaxations with a learned potential, and not DFT (94 atoms): 25 s on one shared H100.", "checks of the proposed structures with the learned potential PET-MAD and D3(BJ) (97 atoms): 30 s on 8 vCPUs (Intel Xeon).", "search for adsorbed complexes with the learned potential PET-MAD and D3(BJ), 2 runs (101 atoms): 666 to 1,015 s each on 16 vCPUs (AMD EPYC, Intel Xeon).", "single points of a molecule or a capped cluster in HSE06-D3(BJ), ωB97M-V, r²SCAN+rVV10, in a triple-zeta basis, in PySCF, 11 runs (2 to 15 atoms): 10 to 97 s each on 8 vCPUs (AMD EPYC, Intel Xeon).", "CCSD(T) of a molecule or a capped cluster in a triple-zeta basis, with MP2 in a quadruple-zeta one, in PySCF, 6 runs (2 to 9 atoms): 6 to 47 s each on 8 vCPUs (AMD EPYC, Intel Xeon).", "CCSD(T) of a molecule or a capped cluster in a triple-zeta basis, with MP2 in a quadruple-zeta one, in PySCF, 5 runs (15 atoms): 156 to 214 s each on 16 vCPUs (AMD EPYC, Intel Xeon)."]}